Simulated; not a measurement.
{"formula": "Sr5ZrTi4O15", "space_group": "R-3m", "property": "infrared spectrum", "method": {"name": "r²SCAN, from the harmonic vibrations at Γ and the Born charges", "program": "dft", "known_error": "In our tests of r²SCAN on 200 measured infrared and Raman lines of 41 crystals, half of the frequencies were within 1.6% and nine in ten within 7%, soft ones worst, but no intensity was compared with a measurement."}, "notes": ["By symmetry, the optical modes are 8A1g + 10Eg, seen in Raman spectra alone; 11A2u + 14Eu, seen in infrared spectra alone; and 3A1u + 2A2g, seen in neither.", "Only a few kinds of bond are examined in naming a mode's motion, so it may also stretch others.", "The lines are at their harmonic, transverse frequencies, and a negative one is imaginary. Stability away from Γ wasn't calculated. Intensities are areas, averaged over directions and for a mole of the formula as it's written. A relative one has the largest as 100, and is null where symmetry forbids the line. Brackets give the direction of the field that is absorbed. Only the main shares of the kinetic energy are given.", "The remaining notes are on the crystal's structure and ground state.", "The gap in r²SCAN is typically 20 to 30% too narrow, by our tests."], "caution": "Some of these results are doubtful; see the notes after them.", "values": {"infrared_active_lines": 25, "strongest_line_cm-1": null, "as_calculated_for_the_unstable_structure": {"strongest_line_cm-1": null, "its_intensity_km_per_mol": null, "total_intensity_km_per_mol": 48503, "highest_polar_longitudinal_frequency_cm-1": 838, "lines": [{"frequency_cm-1": -82, "symmetry": "A2g", "relative_intensity": null, "raman_active": false, "kinetic_energy": "O 100%"}, {"frequency_cm-1": -74, "symmetry": "Eg", "relative_intensity": null, "raman_active": true, "kinetic_energy": "O 98%"}, {"frequency_cm-1": -51, "symmetry": "Eu (⊥ c)", "relative_intensity": 100, "raman_active": false, "kinetic_energy": "O 70%, Ti 17%", "motion": "stretches Ti–O"}, {"frequency_cm-1": -29, "symmetry": "A1u", "relative_intensity": null, "raman_active": false, "kinetic_energy": "O 100%"}, {"frequency_cm-1": 32, "symmetry": "A2u (∥ c)", "relative_intensity": 38, "raman_active": false, "kinetic_energy": "O 58%, Sr 34%"}, {"frequency_cm-1": 54, "symmetry": "Eu (⊥ c)", "relative_intensity": 2, "raman_active": false, "kinetic_energy": "O 95%"}, {"frequency_cm-1": 88, "symmetry": "Eg", "relative_intensity": null, "raman_active": true, "kinetic_energy": "Sr 91%"}, {"frequency_cm-1": 91, "symmetry": "Eu (⊥ c)", "relative_intensity": 4, "raman_active": false, "kinetic_energy": "Sr 82%"}, {"frequency_cm-1": 101, "symmetry": "A1g", "relative_intensity": null, "raman_active": true, "kinetic_energy": "Sr 97%"}, {"frequency_cm-1": 117, "symmetry": "A1g", "relative_intensity": null, "raman_active": true, "kinetic_energy": "Sr 95%"}, {"frequency_cm-1": 120, "symmetry": "Eg", "relative_intensity": null, "raman_active": true, "kinetic_energy": "Sr 98%"}, {"frequency_cm-1": 120, "symmetry": "A2u (∥ c)", "relative_intensity": 7, "raman_active": false, "kinetic_energy": "Sr 81%"}, {"frequency_cm-1": 122, "symmetry": "Eu (⊥ c)", "relative_intensity": 0, "raman_active": false, "kinetic_energy": "Sr 96%"}, {"frequency_cm-1": 126, "symmetry": "A2u (∥ c)", "relative_intensity": 1, "raman_active": false, "kinetic_energy": "Sr 94%"}, {"frequency_cm-1": 137, "symmetry": "Eu (⊥ c)", "relative_intensity": 0, "raman_active": false, "kinetic_energy": "O 59%, Sr 23%"}, {"frequency_cm-1": 154, "symmetry": "Eg", "relative_intensity": null, "raman_active": true, "kinetic_energy": "O 92%"}, {"frequency_cm-1": 163, "symmetry": "A2u (∥ c)", "relative_intensity": 9, "raman_active": false, "kinetic_energy": "Ti 40%, Sr 35%, Zr 25%"}, {"frequency_cm-1": 164, "symmetry": "A1u", "relative_intensity": null, "raman_active": false, "kinetic_energy": "O 100%"}, {"frequency_cm-1": 164, "symmetry": "Eu (⊥ c)", "relative_intensity": 7, "raman_active": false, "kinetic_energy": "Ti 42%, Sr 29%, O 26%"}, {"frequency_cm-1": 195, "symmetry": "A2g", "relative_intensity": null, "raman_active": false, "kinetic_energy": "O 100%"}, {"frequency_cm-1": 228, "symmetry": "Eu (⊥ c)", "relative_intensity": 0, "raman_active": false, "kinetic_energy": "O 95%"}, {"frequency_cm-1": 238, "symmetry": "A2u (∥ c)", "relative_intensity": 0, "raman_active": false, "kinetic_energy": "Ti 38%, O 29%, Zr 28%"}, {"frequency_cm-1": 238, "symmetry": "A1u", "relative_intensity": null, "raman_active": false, "kinetic_energy": "O 100%"}, {"frequency_cm-1": 248, "symmetry": "A1g", "relative_intensity": null, "raman_active": true, "kinetic_energy": "Ti 58%, O 39%"}, {"frequency_cm-1": 253, "symmetry": "Eu (⊥ c)", "relative_intensity": 0, "raman_active": false, "kinetic_energy": "Zr 45%, O 26%, Ti 23%"}, {"frequency_cm-1": 263, "symmetry": "Eg", "relative_intensity": null, "raman_active": true, "kinetic_energy": "Ti 75%, O 20%", "motion": "stretches Ti–O"}, {"frequency_cm-1": 321, "symmetry": "Eg", "relative_intensity": null, "raman_active": true, "kinetic_energy": "O 90%"}, {"frequency_cm-1": 333, "symmetry": "Eu (⊥ c)", "relative_intensity": 0, "raman_active": false, "kinetic_energy": "O 93%"}, {"frequency_cm-1": 371, "symmetry": "Eu (⊥ c)", "relative_intensity": 1, "raman_active": false, "kinetic_energy": "Ti 70%, Zr 16%", "motion": "stretches Ti–O"}, {"frequency_cm-1": 375, "symmetry": "A2u (∥ c)", "relative_intensity": 0, "raman_active": false, "kinetic_energy": "Ti 52%, Zr 26%, O 21%"}, {"frequency_cm-1": 383, "symmetry": "A1g", "relative_intensity": null, "raman_active": true, "kinetic_energy": "Ti 53%, O 47%"}, {"frequency_cm-1": 395, "symmetry": "Eg", "relative_intensity": null, "raman_active": true, "kinetic_energy": "O 50%, Ti 50%"}, {"frequency_cm-1": 425, "symmetry": "Eg", "relative_intensity": null, "raman_active": true, "kinetic_energy": "O 51%, Ti 47%"}, {"frequency_cm-1": 430, "symmetry": "Eu (⊥ c)", "relative_intensity": 0, "raman_active": false, "kinetic_energy": "O 96%"}, {"frequency_cm-1": 443, "symmetry": "A2u (∥ c)", "relative_intensity": 0, "raman_active": false, "kinetic_energy": "O 90%"}, {"frequency_cm-1": 450, "symmetry": "A1g", "relative_intensity": null, "raman_active": true, "kinetic_energy": "O 52%, Ti 45%"}, {"frequency_cm-1": 474, "symmetry": "A2u (∥ c)", "relative_intensity": 0, "raman_active": false, "kinetic_energy": "O 72%, Ti 27%"}, {"frequency_cm-1": 476, "symmetry": "Eu (⊥ c)", "relative_intensity": 0, "raman_active": false, "kinetic_energy": "O 93%", "motion": "stretches Ti–O"}, {"frequency_cm-1": 478, "symmetry": "A1g", "relative_intensity": null, "raman_active": true, "kinetic_energy": "O 74%, Ti 24%"}, {"frequency_cm-1": 503, "symmetry": "Eg", "relative_intensity": null, "raman_active": true, "kinetic_energy": "O 98%", "motion": "stretches Ti–O"}, {"frequency_cm-1": 520, "symmetry": "Eu (⊥ c)", "relative_intensity": 7, "raman_active": false, "kinetic_energy": "O 99%", "motion": "stretches Ti–O"}, {"frequency_cm-1": 534, "symmetry": "A2u (∥ c)", "relative_intensity": 13, "raman_active": false, "kinetic_energy": "O 99%", "motion": "stretches Ti–O"}, {"frequency_cm-1": 561, "symmetry": "Eu (⊥ c)", "relative_intensity": 19, "raman_active": false, "kinetic_energy": "O 99%", "motion": "stretches Zr–O and Ti–O"}, {"frequency_cm-1": 578, "symmetry": "Eg", "relative_intensity": null, "raman_active": true, "kinetic_energy": "O 100%", "motion": "stretches Zr–O and Ti–O"}, {"frequency_cm-1": 787, "symmetry": "A1g", "relative_intensity": null, "raman_active": true, "kinetic_energy": "O 89%", "motion": "stretches Ti–O"}, {"frequency_cm-1": 800, "symmetry": "A2u (∥ c)", "relative_intensity": 0, "raman_active": false, "kinetic_energy": "O 92%", "motion": "stretches Ti–O"}, {"frequency_cm-1": 830, "symmetry": "A2u (∥ c)", "relative_intensity": 0, "raman_active": false, "kinetic_energy": "O 96%", "motion": "stretches Ti–O"}, {"frequency_cm-1": 870, "symmetry": "A1g", "relative_intensity": null, "raman_active": true, "kinetic_energy": "O 97%", "motion": "stretches Ti–O and Zr–O"}]}}, "structure": {"cell": {"a": 5.588, "c": 34.314}, "sites": [["Sr", "3a", 0, 0, 0], ["Sr", "6c", 0, 0, 0.2027], ["Sr", "6c", 0, 0, 0.3979], ["Zr", "3b", 0, 0, 0.5], ["Ti", "6c", 0, 0, 0.0983], ["Ti", "6c", 0, 0, 0.3004], ["O", "9e", 0.5, 0, 0], ["O", "18h", 0.1617, 0.8383, 0.1312], ["O", "18h", 0.1658, 0.8342, 0.7321]], "relaxed_in": "r²SCAN", "starting_structure": "a calculated one from the Materials Project"}, "ground_state": {"method": "r²SCAN", "program": "dft", "energy_above_hull_meV_per_atom": 15, "magnetic_order": "none"}, "notes_on_the_results": {"notes": ["The mode at 51i cm⁻¹ would give the strongest line if its frequency were real. No line or strength counts as a value, since the structure is unstable.", "The Born charges, as means over directions and each element's atoms, are 2.52 for Sr, 6.67 for Zr, 6.90 for Ti and −3.12 for O. A line's dipole needn't follow from the mean Born charges, since their principal values run from −5.54 to −1.94 for O.", "An imaginary frequency means that in r²SCAN the crystal would distort along that vibration. Moving the atoms along the vibration at 82i cm⁻¹ would lower the space group to R-3.", "The remaining notes are on the crystal's structure and ground state.", "Only estimates put some other structures of this formula higher, so one may still be lower. They rest partly on a stored DFT result in the DFT code's r²SCAN+rVV10, shifted by a fit to the scale of the DFT code's r²SCAN, and partly on a structure that a learned potential relaxed, and DFT didn't."]}, "run_times": {"this_property": ["r²SCAN DFPT Γ-point phonons, permittivity and Born charges with their ground state (25 atoms, 50 k-points, further k-points of its own for the field's response): 77 s on 16 vCPUs (AMD EPYC)."]}}